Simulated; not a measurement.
{"formula": "NdC6N9", "space_group": "Cmcm", "property": "band gap under pressure", "method": {"name": "r²SCAN, from cells of slightly less and more volume with the shape and atoms relaxed, at 0 K", "program": "our DFT code", "known_error": "In our tests of r²SCAN on nine mostly stiff crystals without moments, the gap's dE/d ln V was on average 1.0 eV from the measured one and its dE/dP 7 meV per GPa, though a soft crystal's error per GPa can be many times that; none of those tests used our PAW files with 4f in the core."}, "notes": ["With 4f held in the core, the band edges are those of the other electrons, and the real crystal may have a 4f level between them.", "The remaining notes are on the crystal's structure and ground state.", "Nd is calculated as trivalent, with its 4f electrons held in the core, so their moment and levels are left out. Its PAW file is pslibrary's, regenerated with an added f projector that was set by agreement with VASP.", "The gap in r²SCAN is usually too narrow, but the 4f levels that are left out, above all Pr's and Tb's, can really lie inside a wide gap, and make the real one narrower still."], "caution": "Some of these results are doubtful; see the notes after them.", "structure": {"cell": {"a": 7.855, "b": 11.582, "c": 10.272}, "sites": [["Nd", "4c", 0, 0.2138, 0.25], ["C", "8g", 0.1425, 0.9144, 0.25], ["C", "16h", 0.1435, 0.3554, 0.5499], ["N", "4c", 0, 0.9713, 0.25], ["N", "8f", 0, 0.3419, 0.011], ["N", "8g", 0.2255, 0.3686, 0.25], ["N", "16h", 0.2218, 0.1361, 0.0964]], "relaxed_in": "r²SCAN", "starting_structure": "a measured one from the Crystallography Open Database"}, "values": {"gap_slope_with_pressure_meV_per_GPa": null, "gap_slope_with_log_volume_eV": null, "least_direct_gap_slope_with_log_volume_eV": -0.39, "hydrostatic_bulk_modulus_GPa": 22.4}, "ground_state": {"method": "r²SCAN", "program": "our DFT code", "energy_above_hull_meV_per_atom": 279, "band_gap_eV": 3.99, "magnetic_order_without_4f_moments": "none"}, "notes_on_the_results": {"notes": ["With 2% less and more volume (steps of 0.02 in ln V), and the shape and atoms relaxed, the pressure changes by +0.49 and −0.41 GPa, which is a bulk modulus of 22.4 GPa. Each 1% of volume changes a by −0.12%, b by 0.52% and c by 0.59%.", "The r²SCAN gap changes by −2 meV when squeezed and by −7 meV when stretched. Those make no single slope, as the top of the valence bands moves to another k-point when squeezed. The squeezed side alone gives a dE/d ln V of 0.08 eV and the stretched side −0.33, and neither counts as a result.", "The least direct gap changes by +9 meV when squeezed and by −7 meV when stretched, so its dE/d ln V is −0.39 eV and its dE/dP is 17.4 meV per GPa.", "A slope of under 1 eV in the volume is within the method's error, so even its sign is unsure."]}, "run_times": {"this_property": ["Our DFT code, r²SCAN relaxation in a fixed cell, 6 runs (32 atoms, 96 k-points): from 15 s (2 steps) to 33 s (5 steps) on 16 vCPUs, summing to 2.5 min.", "Our DFT code, r²SCAN single point with band energies, 3 runs (32 atoms, 24 k-points): from 8 s (bands at 28 k-points) to 12 s (bands at 23 k-points) on 16 vCPUs (AMD EPYC), summing to 29 s.", "Together these used 47 vCPU-minutes."]}}